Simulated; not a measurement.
{"formula": "BaAl4O7", "space_group": "Pmn2_1", "property": "surface energy and band edges", "of": {"face": "(0 1 0)", "termination": "2 O, with BaAl2 at 0.22 Å beneath it as cut"}, "method": {"name": "r²SCAN on a slab, with HSE06 for the band edges that are marked so", "program": "dft", "known_error": "In our tests on ten faces, ionisation energies were on average 0.4 eV off in HSE06 and 0.8 in r²SCAN, and up to 1.1 and 1.7 too low (MgO), and seven faces' affinities 0.3 and 0.4 eV off on average, and up to 0.9 and 1.2; the surface energy is untested."}, "notes": ["The band edges are the crystal's own, and leave out the face's states in the gap.", "The cut breaks 9.5 Ba–O (2.66 to 2.96 Å) and 6.4 Al–O (1.80 Å) bonds per nm², for the two new faces together.", "The slab is bare and stoichiometric. A learned potential (PET-OMat) chose its cut and starting positions, from which r²SCAN relaxed it, with its middle held. A reconstruction may have been missed.", "The remaining notes are on the crystal's structure and ground state.", "The gap in r²SCAN is typically 20 to 30% too narrow, by our tests."], "caution": "Some of these results are doubtful; see the notes after them.", "values": {"surface_energy_J_per_m2": 1.45, "ionisation_energy_eV": 7.33, "electron_affinity_eV": 2.24, "ionisation_energy_hse06_eV": 8.1, "electron_affinity_hse06_eV": 2.04, "gap_at_face_eV": 3.34, "filled_surface_states_above_valence_top_eV": 1.74, "tensile_surface_stress_averaged_over_directions_N_per_m": -0.2, "outer_atoms_move_out_from_slab_middle_A": {"O": -0.07}}, "structure": {"cell": {"a": 12.823, "b": 5.151, "c": 4.902}, "sites": [["Ba", "2a", 0, 0.1774, 0], ["Al", "4b", 0.1188, 0.6794, 0.4802], ["Al", "4b", 0.2495, 0.1781, 0.4708], ["O", "2a", 0, 0.7966, 0.3668], ["O", "4b", 0.1324, 0.735, 0.8288], ["O", "4b", 0.1365, 0.3515, 0.4076], ["O", "4b", 0.2232, 0.8641, 0.3259]], "relaxed_in": "r²SCAN", "starting_structure": "a calculated one from the Alexandria database", "slab": {"atoms": 72, "thickness_A": 15.5, "surface_cell": {"a": 4.9, "b": 12.82, "gamma": 90.0}}}, "ground_state": {"method": "r²SCAN", "program": "dft", "energy_above_hull_meV_per_atom": 38, "magnetic_order": "none"}, "notes_on_the_results": {"notes": ["The surface stress isn't converged with thickness: a thinner slab gives 0.1 N/m.", "The remaining notes are on the crystal's structure and ground state.", "Another structure of this formula, one built by analogy with a form of SrAl₄O₇, in space group C2/c, lies 21 meV per atom below the crystal."]}, "run_times": {"this_property": ["The learned potential PET-OMat, first guess at the structure, which DFT may not use (24 atoms): 15 s on 4 vCPUs (AMD EPYC).", "The learned potential PET-OMat, screening and relaxations of candidate slabs, 4 runs (at most 128 atoms): from 1.9 min (1 face) to 17 min (13 faces) on 16 vCPUs (AMD EPYC), summing to 28 min.", "r²SCAN single point, 14 runs: from 11 s (24 atoms, 20 k-points, cell with vacuum) to 3.3 min (120 atoms, 40 k-points, cell with vacuum) on 16 vCPUs (AMD EPYC), summing to 11 min.", "r²SCAN single point, 8 runs: from 12 s (24 atoms, 9 k-points, cell with vacuum) to 33 s (48 atoms, 24 k-points) on 4 vCPUs (AMD EPYC), summing to 3.1 min.", "r²SCAN relaxation in a fixed cell, 10 runs (cell with vacuum): from 13 s (24 atoms, 16 k-points, 5 steps) to 97 s (120 atoms, 8 k-points, 8 steps) on 16 vCPUs (AMD EPYC), summing to 8.1 min.", "r²SCAN single point with band energies, 5 runs (cell with vacuum): from 48 s (72 atoms, 10 k-points, bands at 18 k-points) to 2.2 min (120 atoms, 10 k-points, bands at 18 k-points) on 16 vCPUs (AMD EPYC), summing to 6.6 min.", "r²SCAN single point with band energies, 2 runs (24 atoms, bands at 1 k-point): 12 s (18 k-points) and 16 s (30 k-points) on 4 vCPUs (AMD EPYC).", "HSE06 single point, 4 runs: from 12 s (24 atoms, 18 k-points) to 69 s (48 atoms, 6 k-points, cell with vacuum) on 16 vCPUs (AMD EPYC), summing to 2.4 min.", "Together these used 15 vCPU-hours.", "These runs were for 6 cuts of its faces together."]}}